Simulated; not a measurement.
{"formula": "CaCd3(CO3)4", "space_group": "R32", "property": "spin–orbit splittings at the band edges", "method": {"name": "r²SCAN with spin–orbit coupling", "program": "dft", "known_error": "In our tests on 11 semiconductors with no atom heavier than tellurium, r²SCAN's split-off energies were typically 5% under the measured ones (in Carrier and Wei, arXiv:cond-mat/0403409), while its gaps are usually too narrow, and its spin splittings have had only one test against measurement (Sakano et al., arXiv:1205.3005)."}, "notes": ["The bands, and so the gap, were made self-consistent with spin–orbit coupling, with no atom moved.", "Coordinates of k are in the reciprocal axes of the conventional cell.", "The remaining notes are on the crystal's structure and ground state.", "The gap in r²SCAN is typically 20 to 30% too narrow, by our tests."], "structure": {"cell": {"a": 9.971, "c": 8.374}, "sites": [["Ca", "3a", 0, 0, 0], ["Cd", "9d", 0.5226, 0, 0], ["C", "3b", 0, 0, 0.5], ["C", "9e", 0.4725, 0, 0.5], ["O", "9e", 0.601, 0, 0.5], ["O", "9e", 0.8714, 0, 0.5], ["O", "18f", 0.0114, 0.2029, 0.8303]], "relaxed_in": "r²SCAN", "starting_structure": "a calculated one from the Alexandria database"}, "values": {"r²SCAN_gap_without_the_coupling_eV": 3.77, "r²SCAN_gap_with_the_coupling_eV": 3.77, "valence_top_at": "zone-boundary point k = (0, 1, 0.5)", "conduction_bottom_at": "Γ", "valence_spin_splitting_meV": 0, "valence_spin_splitting_coefficient_α_eV_Å": "under 0.05", "conduction_spin_splitting_meV": 0, "conduction_spin_splitting_coefficient_α_eV_Å": "under 0.05"}, "ground_state": {"method": "r²SCAN", "program": "dft", "energy_above_hull_meV_per_atom": 26, "magnetic_order": "none"}, "notes_on_the_results": {"notes": ["Without the coupling, the valence edge at the zone-boundary point k = (0, 1, 0.5) has three levels within 220 meV. With it, the second pair of levels there lies 218 meV lower than the first, and the third 223 meV lower. The closest fit to one threefold level has a split-off energy of 8.2 meV. That doesn't count as a value, since unrelated levels can fit so small an energy by chance.", "Without the coupling, the conduction edge isn't a threefold level that lies clear of the other bands, so it gets no split-off energy.", "Spins at the valence edge: the band's two branches lie within 1 meV of each other. Near the zone-boundary point k = (0, 1, 0.5) they have no splitting that is linear in k, or one with a coefficient under 0.05 eV Å.", "Spins at the conduction edge: the band's two branches lie within 1 meV of each other. Near Γ they have no splitting that is linear in k, or one with a coefficient under 0.05 eV Å."]}, "run_times": {"this_property": ["r²SCAN+SOC single point with band energies (20 atoms, 54 k-points, with a search for the band edges over many further k-points): 62 s on 16 vCPUs (Intel Xeon)."]}}